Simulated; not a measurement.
{"step": "Al(CH3CH(CH2)CH3)Br2* → Al(CH3CH(CH2)CH3)Br* + Br*", "abbreviations": {"CH3CH(CH2)CH3": "isobutyl, C4H9"}, "face": "γ-TiAl(110)", "about": "Part of a network of reactions for the thermal atomic layer deposition of TiAl on itself. The slab was cut from the crystal at rev-vdW-DF2's lattice (a = 2.808, c = 4.064 Å), and is 8.4 Å thick, with its lowest 57% of atoms held and Al outermost. Its indices are those of the usual four-atom cell, whose a is √2 times that one. In rev-vdW-DF2 it had the lowest surface energy, by only 1 to 3%, of 8 endings of 5 low-index faces that aren't polar, each in its smallest cell, at chemical potentials midway between those of the film's equilibria with its two neighbouring solids. In rev-vdW-DF2's tests of this slab with Cl, CO and an adatom, a finer k-mesh than the energies' moved an energy of adsorption by up to 0.02 eV (1.3%), a wider cell (where the site was the same) by 0.02 eV (1.4%), and more held layers by 0.09 eV (6.0%), where the percentages are of those energies' mean size. The film is taken to be this form of the crystal, though it may grow in another, or be amorphous. The clean slab has no moment in rev-vdW-DF2, but r²SCAN+rVV10 has a magnetic state that is 5 meV an atom lower, which isn't used.", "method": "Plane-wave PAW DFT in our DFT code. rev-vdW-DF2 made the structures and vibrations, from starts that learned potentials proposed, and r²SCAN+rVV10, optB88-vdW and RPBE are single points on those structures. optB88-vdW is close kin to rev-vdW-DF2, so their agreement shows little, and RPBE has no dispersion, so it binds large fragments too weakly. A star marks what is adsorbed. Each fragment is alone in its cell on a clean face, where a film that grows is crowded and rough. Energies are electronic, with no zero-point energy unless they say so. The slab is Al48Ti36, with its lowest 48 atoms held, in a cell of 1.37 nm² by 27.5 Å, with a dipole correction. Its k-mesh is 2×2 shifted for structures and 3×3 for energies, which are extrapolated from a Gaussian smearing of 0.2 eV. Each energy had a search for lower electronic states. rev-vdW-DF2's also tested for a magnet, and the other methods have spin only where it found one. Wavenumbers are with the slab held still, so by the reduced mass the stretch of a bond to one of its atoms is too low, by up to about half where that atom is much the lighter. Reactants and products are each at their lowest found, and apart, from runs that aren't among those timed here. Free molecules and solids were relaxed in rev-vdW-DF2 too, in cells and meshes of their own, and each method has one cutoff for them and the slab. Atoms count as bonded within 1.22 times the sum of their covalent radii plus 0.1 Å, and hollows of different stacking aren't told apart.", "search": "The learned potential PET-MAD began 18 scans and 40 guesses with the bonds half made, and refined the lowest, which it also tried at 24 other places. Another learned potential climbed from 32 copies of the lowest tops. DFT tried 4 of the lowest paths, and a lower one may exist. Moves between sites and conformers are taken to be faster than the step. One calculator jumped between all these structures, which is the likely cause of any warning on its trajectory's energy.", "known_errors": ["Against 15 barriers of small molecules on Ru, Rh, Ir and NiAl, derived from measurements (three are those of functionals that match molecular beams, one of them RPBE), the mean absolute error was 0.41 eV (46% of the mean size) in rev-vdW-DF2, 0.50 (55%) in r²SCAN+rVV10, 0.35 (39%) in optB88-vdW and 0.16 (18%) in RPBE. On average rev-vdW-DF2 put the 7 from the gas 0.56 eV (77%) too low, the 5 splittings on the surface 0.29 eV (31%) too low and the 3 recombinations 0.28 eV (22%) too high. In rev-vdW-DF2, 29 differences between them of over 0.2 eV (0.87 on average) were 58% off, and 86% had the right sign. So rev-vdW-DF2 missed our pass mark (0.2 eV and 25%, with differences under 50% off and 85% right in sign). RPBE met it. Trends between faces are barely tested. No measured case had a halogen, a precursor or a large ligand, or was on Mo or a silicide.", "In all 26 whole reactions that were checked against tabulated enthalpies (of metal halides, carbonyls and RuO₄), all four methods put the way from the gaseous precursor to the film too far uphill, by a mean 1.6 to 1.9 eV a molecule (47% to 57% of the mean size). Their spread doesn't show this error, and how it's shared among the steps is unknown.", "A random 162 steps were searched again on PET-MAD alone, about three times as hard and from another seed. In rev-vdW-DF2 its top was over 0.1 eV lower (about 14% of a typical barrier) in 24, and that much higher in 11. Only 10 of the lower ones were converged saddles that lead to the products, and those were at most 0.5 eV lower.", "As a test of the program alone, VASP made r²SCAN+rVV10 single points on the same structures for 1099 steps of smaller fragments without spin. Its barriers differed from our DFT code's by a mean 0.004 eV (0.6% of their mean size), and by at most 0.03."], "outcome": "The top is a saddle that was converged on DFT's forces, with a negative curvature along its mode. DFT relaxations from its two sides gave the structures before and after it. Those could stop at 0.05 eV/Å, so either may be a shelf and no true minimum.", "top_above_the_reactants_eV": {"rev-vdW-DF2": 0.1, "r²SCAN+rVV10": 0.13, "optB88-vdW": 0.1, "RPBE": 0.09, "range": "0.04 eV, 38% of their mean size (0.03 eV without RPBE)"}, "top_above_the_free_molecule_eV": {"rev-vdW-DF2": -1.86, "r²SCAN+rVV10": -1.94, "optB88-vdW": -1.89, "RPBE": -0.73, "range": "1.21 eV, 75% of their mean size (0.08 eV without RPBE)", "signs": "agree"}, "reaction_energy_eV": {"rev-vdW-DF2": 0.11, "r²SCAN+rVV10": 0.14, "optB88-vdW": 0.13, "RPBE": 0.01, "range": "0.13 eV, of values near zero (0.03 eV without RPBE)", "signs": "too near zero to tell"}, "rates": {"about": "By transition-state theory, at kT/h over the highest in free energy of the top and the two sides, with no tunnelling, diffusion or count of equivalent paths. Where two fragments meet, a constant is per site, and is to be multiplied by both coverages. The adsorbate's atoms vibrate harmonically on a rigid slab, with imaginary modes and those under 50 cm⁻¹ raised to that, which understates the entropy of what is loosely bound.", "°C": [200, 300, 400], "forward": {"rev-vdW-DF2_zero_point_change_to_the_top_eV": 0.0, "rev-vdW-DF2_prefactor_over_the_top_at_300_°C_per_s": "3.5e+12", "log10_rate_constant_per_s": {"rev-vdW-DF2": [11.5, 11.7, 11.9], "r²SCAN+rVV10": [11.2, 11.5, 11.6], "optB88-vdW": [11.5, 11.7, 11.8], "RPBE": [11.6, 11.8, 11.9], "range": [0.4, 0.3, 0.3], "range_without_RPBE": [0.3, 0.2, 0.3]}}, "backward": {"rev-vdW-DF2_zero_point_change_to_the_top_eV": 0.0, "rev-vdW-DF2_prefactor_over_the_top_at_300_°C_per_s": "1.3e+12", "log10_rate_constant_per_s": {"rev-vdW-DF2": [12.3, 12.3, 12.2], "r²SCAN+rVV10": [12.3, 12.2, 12.2], "optB88-vdW": [12.4, 12.4, 12.3], "RPBE": [11.3, 11.4, 11.5], "range": [1.1, 1.0, 0.8], "range_without_RPBE": [0.1, 0.2, 0.1]}}, "from_the_gas": {"about": "Of an ideal gas that is trapped at every collision, and then either leaves or takes this step, on 15 sites a nm².", "collisions_per_site_and_s_at_10_Pa": [5200.0, 4700.0, 4300.0], "log10_chance_per_collision": {"rev-vdW-DF2": [0.0, 0.0, 0.0], "r²SCAN+rVV10": [0.0, 0.0, 0.0], "optB88-vdW": [0.0, 0.0, 0.0], "RPBE": [0.0, -0.1, -0.5], "range": [0.0, 0.1, 0.5], "range_without_RPBE": [0.0, 0.0, 0.0]}}}, "in_rev-vdW-DF2": {"apart": {"Al(CH3CH(CH2)CH3)Br2*": "Al to 4 Al and 1 Ti; Br to 1 Al (×2)", "Al(CH3CH(CH2)CH3)Br*": "Al to 4 Al and 1 Ti; Br to 1 Al", "Br*": "Br to 2 Al"}, "along_the_path": {"before": {"eV_against_the_top_on_the_structures_mesh": -0.08, "parting_Al1–Br3_Å": 2.69, "bonded": "Al to 4 Al and 1 Ti; Br to 1 Al (×2)"}, "top": {"eV_against_the_top_on_the_structures_mesh": 0.0, "parting_Al1–Br3_Å": 3.22, "bonded": "Al to 4 Al and 1 Ti; Br to 1 Al; Br to 2 Al"}, "after": {"eV_against_the_top_on_the_structures_mesh": -0.03, "parting_Al1–Br3_Å": 3.66, "bonded": "Al to 4 Al and 1 Ti; Br to 1 Al; Br to 2 Al"}}, "at_the_top": {"bonds_to_the_slab_Å": {"Al1–Ti(s)": [2.69], "Al1–Al(s)": [2.87, 2.9, 2.92, 2.98], "Br2–Al(s)": [2.52], "Br3–Al(s)": [2.48, 3.01]}, "own_bonds_Å": {"Al1–Br2": 2.6, "Al1–C4": 2.0, "C4–C7": 1.54, "C7–C9": 1.53, "C7–C13": 1.53}, "bader_charge_e": -1.26, "bader_charges_e": {"Al1": 1.04, "Br2": -0.82, "Br3": -0.76, "C4": -0.66, "C7": 0.07, "C9": 0.02, "C13": 0.02}, "work_function_eV": {"clean": 4.29, "with_it": 4.61}, "d_band_centre_of_the_bonded_atoms_when_clean_eV": 1.13, "largest_move_of_a_slab_atom_Å": 0.19, "wavenumbers_cm-1": "35i 27 36 43 47 60 76 87 122 136 144 166 200 229 239 266 339 373 415 615 641 798 891 927 936 983 1041 1137 1151 1176 1304 1307 1346 1363 1382 1420 1435 1444 1447 2826 2873 2907 2920 2938 2965 2986 2988 2991", "structure_Å": "Al1 0.00 0.00 1.46; Br2 1.86 -1.37 2.64; Br3 -2.03 -2.32 2.37; C4 -0.71 1.05 3.00; H5 -1.81 1.09 2.88; H6 -0.53 0.48 3.93; C7 -0.15 2.48 3.12; H8 -0.16 2.95 2.11; C9 1.30 2.47 3.60; H10 1.38 2.03 4.61; H11 1.71 3.49 3.65; H12 1.96 1.88 2.94; C13 -1.02 3.35 4.03; H14 -1.05 2.94 5.05; H15 -2.06 3.40 3.66; H16 -0.63 4.38 4.09; Ti(s) 0.00 0.01 -1.23; Al(s) -2.17 -1.36 0.09; Al(s) 2.12 -1.41 0.14; Al(s) -2.15 1.41 -0.04; Al(s) 2.07 1.43 -0.02; Al(s) -2.07 -4.20 0.02"}}, "notes": ["No barrier was sought between the gas and its adsorbed state."], "run_times": ["a search for a fragment's poses with the learned potential PET-MAD (100 atoms): 1,758 s on 16 vCPUs (Intel Xeon).", "a search for a step's saddles with the learned potential PET-MAD (100 atoms): 734 s on 16 vCPUs (Intel Xeon).", "rev-vdW-DF2 search for a saddle and its ends in our DFT code, with the learned potential PET-MAD choosing the steps, 2 runs (100 atoms): 557 to 622 s each on 16 vCPUs (AMD EPYC).", "rev-vdW-DF2 relaxation of a slab in our DFT code (84 atoms): 24 s on 16 vCPUs (AMD EPYC).", "rev-vdW-DF2 single point on a slab in our DFT code, with a search for lower electronic states, 3 runs (84 to 100 atoms): 22 to 1,416 s each on 16 vCPUs (AMD EPYC, Intel Xeon).", "r²SCAN+rVV10 single point on a slab in our DFT code, with a search for lower electronic states, 2 runs (84 to 100 atoms): 122 to 369 s each on 16 vCPUs (AMD EPYC, Intel Xeon).", "optB88-vdW single point on a slab in our DFT code, with a search for lower electronic states, 2 runs (84 to 100 atoms): 37 to 259 s each on 16 vCPUs (AMD EPYC, Intel Xeon).", "RPBE single point on a slab in our DFT code, with a search for lower electronic states, 2 runs (84 to 100 atoms): 27 to 62 s each on 16 vCPUs (AMD EPYC, Intel Xeon).", "searches for saddles and their ends with a learned potential, and not DFT (100 atoms): 18 s on one shared H100.", "rev-vdW-DF2 force constants of an adsorbate by finite differences in our DFT code, 3 runs (100 atoms): 509 to 1,044 s each on 16 vCPUs (AMD EPYC)."]}